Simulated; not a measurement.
{"formula": "Y2CuScTe5", "space_group": "Cmc2_1", "property": "electric field gradients and quadrupole couplings", "method": {"name": "r²SCAN+rVV10", "program": "dft", "known_error": "In our tests on 74 crystals, 83 quadrupole couplings of various elements lay typically 10% from the measured ones, and within 25% four times in five, though small ones can be far off."}, "notes": ["The gradients are for atoms at rest. Vzz is the tensor's principal value of largest size. A coupling is the size of eQVzz/h, for the isotope's tabulated quadrupole moment Q (Stone, IAEA, INDC(NDS)-0833, 2021). A site's number counts its element's sites in the structure's order.", "Spin–orbit coupling is left out, which can move the gradients at and beside Te. In our tests it moved some heavy elements' by next to nothing, and Bi's in Bi₂Se₃ by over half.", "The remaining notes are on the crystal's structure and ground state.", "r²SCAN+rVV10 puts Cu's and Ag's filled d levels too high, so such a compound's gap is typically 0.6 to 1.1 eV too narrow, and can close."], "caution": "Some of these results are doubtful; see the notes after them.", "values": {"sites": {"Y1": {"Vzz_1e21_V_per_m2": -2.66, "asymmetry": 0.98}, "Y2": {"Vzz_1e21_V_per_m2": -2.49, "asymmetry": 0.01}, "Cu": {"Vzz_1e21_V_per_m2": 3.45, "asymmetry": 0.01, "Vzz_axis": "at 71° to its shortest bond (to Te)", "isotope": "63Cu", "quadrupole_coupling_size_MHz": 18.4, "highest_NQR_line_MHz": 9.18}, "Sc": {"Vzz_1e21_V_per_m2": -1.38, "asymmetry": 0.29, "isotope": "45Sc", "quadrupole_coupling_size_MHz": 7.35, "highest_NQR_line_MHz": 1.56}, "Te1": {"Vzz_1e21_V_per_m2": -9.32, "asymmetry": 0.59}, "Te2": {"Vzz_1e21_V_per_m2": -7.22, "asymmetry": 0.04}, "Te3": {"Vzz_1e21_V_per_m2": 8.51, "asymmetry": 0.22}, "Te4": {"Vzz_1e21_V_per_m2": 10.4, "asymmetry": 0.88}, "Te5": {"Vzz_1e21_V_per_m2": 3.31, "asymmetry": 0.67}}}, "structure": {"cell": {"a": 4.165, "b": 18.378, "c": 12.677}, "sites": [["Y", "4a", 0, 0.1104, 0], ["Y", "4a", 0, 0.1263, 0.3814], ["Cu", "4a", 0, 0.4269, 0.2269], ["Sc", "4a", 0, 0.1877, 0.6749], ["Te", "4a", 0, 0.0418, 0.6212], ["Te", "4a", 0, 0.2858, 0.0187], ["Te", "4a", 0, 0.3087, 0.3394], ["Te", "4a", 0, 0.3508, 0.6862], ["Te", "4a", 0, 0.4994, 0.8984]], "relaxed_in": "r²SCAN+rVV10", "starting_structure": "a calculated one from the Alexandria database"}, "ground_state": {"method": "r²SCAN+rVV10", "program": "dft", "energy_above_hull_meV_per_atom": 45, "magnetic_order": "none"}, "notes_on_the_results": {"notes": ["Among the atoms of Cu, Vzz lies along 2 different directions.", "By Löwdin's projections, Cu's d orbitals hold 9.79 electrons, and dxy + dx²−y² − (dxz + dyz)/2 − dz² is +0.02, with z along the axis of Vzz. These counts move charge from anions to cations, so they compare only between sites with like neighbours, and to about 0.03 electron. A positive imbalance makes Vzz more positive, but uneven p orbitals, which aren't counted, often outweigh it.", "Where the asymmetry is near 1, Vzz's sign and axis say little.", "The remaining notes are on the crystal's structure and ground state.", "The ground state's band edges weren't searched for again with spin–orbit coupling, so its gap with that may be too wide."]}, "run_times": {"this_property": ["r²SCAN+rVV10 single point with electric field gradients (18 atoms, 80 k-points): 23 s on 16 vCPUs (AMD EPYC).", "r²SCAN+rVV10 single point (18 atoms, 80 k-points): 33 s on 16 vCPUs (AMD EPYC).", "Together these used 15 vCPU-minutes."]}}